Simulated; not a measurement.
{"material": "amorphous W₆₈Al₁₄B₁₂Zr₆", "nominal_atomic_percent": {"Al": 14.0, "B": 12.0, "W": 68.0, "Zr": 6.0}, "how_its_cells_were_made": "The learned potential PET-MAD-S 1.6 cooled 6 melts of about 100 atoms (starting temperature 4500 K) at 120 K/ps, with its pressure corrected to DFT's, to 45% of their starting temperature, and then to 300 K in a few ps. VASP, in r²SCAN at one k-point, without spin, then relaxed each glass's atoms and volume at 0 K. So fast a quench leaves more disorder than a real glass has, and the composition may really crystallise or unmix.", "cells": 6, "density": {"method": "The volume that VASP's r²SCAN gave after the learned potential's quench.", "known_error": "Against 31 measured amorphous metals it was 3% high on average, and its root-mean-square error in a change was 9%.", "g_per_cm3": 14.7}, "resistivity": {"method": "Calculated by the Kubo–Greenwood formula, in r²SCAN without spin, by our plane-wave PAW DFT code, at 500 eV on a shifted 3×3×3 mesh. The formula's delta function is broadened to a half-width of 0.1 eV at 1/e of its height. The cells' conductivities are averaged over the axes and then over the cells. The structure is VASP's relaxed one, with no thermal motion, so the temperature enters only by the Fermi function. Spin–orbit coupling, localisation beyond the cell, and a real sample's impurities, voids and surfaces are left out.", "known_error": "It narrowly missed our bar on 93 measured amorphous metals with under 40% of Mn, Fe and Co. It was about 10% low on average, and the root-mean-square error of the logarithm was 26% (32% among films), against 53% for one constant. By a split made afterwards, the 71 that are based on transition metals give 21% against 28%, with 83% of clearly different pairs in the right order, where our bar is 85%. All ten that measure over 300 µΩ cm came out at 0.4 to 0.7 of that. Only one of the 93 held nitrogen, and none was a boride or phosphide of an early transition metal.", "numerical_tests": "In tests on other cells, a 4×4×4 mesh moved seven resistivities by −2 to +7%. In PBEsol, 200 atoms moved three glasses' by about 1%, and raised a better conductor's by 19%. Our own sum on VASP's matrix elements agreed within 3% in three cells, in r²SCAN and PBEsol.", "cautions": ["Some of these results are doubtful; see the notes after them."], "at_300_k_microohm_cm": 178.0, "its_standard_error_over_the_cells": 2.0, "by_cell_microohm_cm": {"1": 173.0, "2": 178.0, "3": 179.0, "4": 178.0, "5": 175.0, "6": 186.0}, "at_other_broadenings_microohm_cm": {"0.05 eV": 185.0, "0.2 eV": 173.0, "0.4 eV": 165.0}, "notes_on_the_results": {"cautions": ["In cells 1, 2, 5 and 6, the program found no broadening at which the conductivity is level at 300 K.", "Among the checked alloys that were calculated at 100 to 200 µΩ cm, one constant did as well as this method (22%), so a small difference from another such alloy may not be real."]}}, "thermal_conductivity": {"method": "The electrons' part is from the same Kubo–Greenwood sums, in r²SCAN without spin, by our plane-wave PAW DFT code. The vibrations' part is by the harmonic theory of Allen and Feldman, in r²SCAN without spin, by our plane-wave PAW DFT code. That relaxed the atoms of cells 1 and 2 again, and found the force constants by perturbation theory, at 500 eV and Γ with the levels smeared by 0.2 eV. They were interpolated to 4×4×4 wavevectors, and the theory's delta function was given a standard deviation of 0.52 to 0.53 meV. The structure is frozen at every temperature. Anharmonicity and the long free paths of sound waves are left out.", "known_error": "It failed our check on 17 totals from laboratories, with a root-mean-square error of the logarithm of 44%, against 42% for a guess from one resistivity for all. Without one paper's three Fe–Sn films, whose values are indirect, those are 27 and 39%. By a split made afterwards, the seven non-magnetic ones, all bulk glasses of Zr or Pd, give 9 and 15%, but are too few to judge by. The electrons' part has the resistivity's error. In five non-magnetic glasses the vibrations' part was 0.4 to 0.8 of what the measured total leaves after the Wiedemann–Franz law. Only room temperature was compared.", "cautions": ["Some of these results are doubtful; see the notes after them."], "total_at_300_k_w_per_m_k": 4.68, "electrons_part_at_300_k_w_per_m_k": 4.14, "their_lorenz_number_v2_per_k2": 2.46e-08, "vibrations_part_at_300_k_w_per_m_k": 0.54, "total_by_temperature_w_per_m_k": {"100 K": 1.82, "150 K": 2.55, "200 K": 3.25, "250 K": 3.96, "300 K": 4.68, "400 K": 6.15, "500 K": 7.64, "600 K": 9.14}, "notes_on_the_results": {"cautions": ["In cell 2, some interpolated modes away from Γ are imaginary, and are left out."]}}, "thermopower": {"method": "The same Kubo–Greenwood sums, in r²SCAN without spin, by our plane-wave PAW DFT code.", "known_error": "It isn't converged in the mesh or the broadening, and halving or doubling that flipped its sign in about a third of 270 alloys. In three papers' nine glasses, eight of them based on Ca or Ga, its sign was right, and its root-mean-square error was 4 µV/K, against 6 for guessing zero. It didn't follow their changes with composition.", "at_300_k_microvolt_per_k": 0.1, "its_standard_error_over_the_cells": 2.0, "at_other_broadenings_microvolt_per_k": {"0.05 eV": 2.8, "0.2 eV": 0.1}}, "density_of_states": {"method": "Our sums over the same levels, in r²SCAN without spin, by our plane-wave PAW DFT code, each broadened by exp(−x²/s²) with s = 0.15 eV, and counting both spins.", "known_error": "It wasn't checked against measurements. A measured Sommerfeld coefficient is larger than the bare one, by the electrons' coupling to vibrations and spins.", "at_the_fermi_level_per_ev_and_atom": 0.53, "bare_sommerfeld_coefficient_mj_per_k2_and_mole_of_atoms": 1.2, "by_depth_below_the_fermi_level_per_ev_and_atom": {"0.5 eV": 0.63, "1 eV": 0.76, "1.5 eV": 0.85, "2 eV": 0.93, "2.5 eV": 0.98, "3 eV": 0.97, "3.5 eV": 0.87, "4 eV": 0.72, "4.5 eV": 0.59, "5 eV": 0.51, "5.5 eV": 0.45, "6 eV": 0.35, "6.5 eV": 0.27, "7 eV": 0.21, "7.5 eV": 0.15, "8 eV": 0.12}}, "thermodynamics": {"method": "Our harmonic sums over the modes of cells 1 and 2, in r²SCAN without spin, by our plane-wave PAW DFT code, at constant volume and with no part for electrons or spins.", "known_error": "They weren't checked against measurements. They leave out anharmonicity, expansion, the glass transition and the configurational entropy.", "heat_capacity_j_per_g_k": {"100 K": 0.107, "150 K": 0.134, "200 K": 0.149, "250 K": 0.159, "300 K": 0.165, "400 K": 0.172, "500 K": 0.176, "600 K": 0.178}, "vibrational_entropy_at_300_k_j_per_k_and_mole_of_atoms": 31.8, "zero_point_energy_mev_per_atom": 39.2}, "run_times": ["r²SCAN ground state and Kubo–Greenwood sums in our DFT code, 6 runs (100 atoms): 163 to 186 s each on 16 vCPUs (AMD EPYC).", "r²SCAN relaxation, perturbation theory and Allen–Feldman sums in our DFT code, 2 runs (100 atoms): 624 to 657 s each on 16 vCPUs (AMD EPYC)."]}